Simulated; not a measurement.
{"formula": "Ba2ScTaSe6", "space_group": "R-3m", "property": "optical response and colour of a metal", "method": {"name": "r²SCAN+rVV10", "program": "dft", "known_error": "In our tests on 21 metals, its reflectance near 633 nm missed the measured one by 4 percentage points in the median, but by 19 to 28 in copper, TiN and AuAl₂, and in an earlier test by 38 in VN."}, "notes": ["The spectrum is that of independent particles, without local fields or spin–orbit coupling. The free electrons' damping isn't calculated, but taken as 0.1 eV. The transitions between bands are smeared by 0.1 eV, and their lifetimes, which would smooth peaks and dips, are left out.", "A reflectance is a flat surface's at normal incidence, and the colour is that of its mirror reflection in daylight. They and ε are means over polarisations. The film is free-standing and has that mean ε, and the sunlight is AM1.5G. The sphere is far smaller than the wavelength, and a value for a range is a mean over photon energy. The dip is the lowest clear local minimum from 390 to 750 nm, and its place is only rough."], "caution": "Some of these results are doubtful; see the notes after them.", "structure": {"cell": {"a": 7.196, "c": 36.665}, "sites": [["Ba", "6c", 0, 0, 0.126], ["Ba", "6c", 0, 0, 0.2947], ["Sc", "6c", 0, 0, 0.4147], ["Ta", "3a", 0, 0, 0], ["Ta", "3b", 0, 0, 0.5], ["Se", "18h", 0.1641, 0.8359, 0.0403], ["Se", "18h", 0.164, 0.836, 0.2074]], "relaxed_in": "r²SCAN+rVV10", "starting_structure": "a calculated one from the Alexandria database"}, "values": {"unscreened_plasma_energy_of_free_electrons_eV": null, "polarisation_of_plasmon_and_onset": "none, as they are those of the mean ε", "lowest_plasmon_eV": null, "interband_onset_eV": 0.32, "reflectance_percent": {"450 nm": 24, "550 nm": 32, "633 nm": 33, "650 nm": 33}, "permittivity_at_633_nm": {"ε1": 6.1, "ε2": 8.5}, "dip_in_reflectance": {"wavelength_nm": 470, "reflectance_percent": 23}, "interband_ε2": {"0.5 eV": 1.1, "0.75 eV": 2.9, "1 eV": 5.8, "1.25 eV": 9.8, "1.5 eV": 13, "2 eV": 8.6, "3 eV": 5.7, "5 eV": 6.8}, "colour_CIELAB": {"L*": 62, "a*": 2, "b*": 11, "C*": 11}, "sunlight_absorbed_by_an_opaque_piece_percent": 66, "daylight_through_a_10_nm_film_percent": 49, "width_of_hyperbolic_range_eV": 0.0, "absorption_of_a_small_sphere_in_water_um2_per_um3": {"400 to 700 nm": 14, "700 to 1350 nm": 4.6}, "mean_interband_ε2_from_800_to_2500_nm": 6.6}, "ground_state": {"method": "r²SCAN+rVV10", "program": "dft", "energy_above_hull_meV_per_atom": 64, "magnetic_order": "none"}, "notes_on_the_results": {"notes": ["In this method it is a semimetal, whose few free carriers depend on how the Fermi level is smeared. Their plasma energy comes out about 0.3 eV, which is too rough to count as a value, and the plasmon gets none either.", "Up to 8 eV, the mean ε₂ of the transitions between bands has local peaks of 13 at 1.5 eV and 7.0 at 4.8 eV. It first reaches 1 at 0.32 eV.", "Between 0.5 and 5 eV, a small sphere of it in water absorbs with its most prominent peak at 2.36 eV, where its cross-section for each volume is 18 μm² per μm³ and ε is 3.3 + 5.9i for the polarisation that absorbs most. By 5 eV that cross-section has risen further, to 41. The sphere's plasmon needs ε₁ near −3.5 and a small ε₂.", "From 6.39 eV to 6.89 eV, ε₁ is negative for one polarisation and positive for another, and that is the widest of several such stretches. But to count as hyperbolic it has to be larger in size than ε₂ in both, and no such range is 0.05 eV wide. Within that stretch it comes nearest at 6.50 eV, where ε is −0.78 + 6.5i across c and 0.66 + 5.9i along c.", "The remaining notes are on the crystal's structure and ground state.", "The ground state's bands, in r²SCAN+rVV10, touch or overlap only slightly, and that functional can close a real gap."]}, "run_times": {"this_property": ["r²SCAN+rVV10 single point with independent-particle optics (20 atoms, 108 k-points, 329 bands, k·p interpolation between the k-points): 58 s on 16 vCPUs (AMD EPYC)."]}}